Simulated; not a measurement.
{"formula": "Ti6InC", "space_group": "R-3", "property": "Bader charges", "method": {"name": "r²SCAN, with Bader's analysis of the density", "program": "our DFT code", "known_error": "In our tests on over 100 crystals, our DFT code's and VASP's mean charges of an element differed by 0.01 e in the median, and by about 0.3 e at most, in perchlorates, where our DFT code's match a calculation with all the electrons."}, "notes": ["A Bader charge is not an oxidation state: in a salt it's usually smaller, and in an alloy it also counts how the atoms share the space.", "Our own script averages the atoms' charges, and gives any maximum of the density on a bond between two like atoms of a non-metal or metalloid to those atoms.", "Electrons between the atoms, as in an electride, count as an atom's unless the density has a maximum there."], "caution": "The crystal's structure or ground state is in some doubt; see the notes after the results.", "structure": {"cell": {"a": 7.947, "c": 7.174}, "sites": [["Ti", "18f", 0.0725, 0.2454, 0.6609], ["In", "3a", 0, 0, 0], ["C", "3b", 0, 0, 0.5]], "relaxed_in": "r²SCAN", "starting_structure": "a calculated one from the Alexandria database"}, "values": {"mean_charges_e": {"Ti": 0.67, "In": -1.58, "C": -2.47}, "mean_basin_volumes_Å3": {"Ti": 14.8, "In": 27.2, "C": 14.6}}, "ground_state": {"method": "r²SCAN", "program": "our DFT code", "energy_above_hull_meV_per_atom": 80, "magnetic_order": "ferromagnetic", "kind_of_order_is_decided_in_this_method": false}, "notes_on_the_results": {"notes": ["The remaining notes are on the crystal's structure and ground state.", "The magnetic order is undecided, since the lowest states are too close to rank with confidence. DFT often gives a metal weak moments that the real one lacks, so this one's may not be real."]}, "run_times": {"this_property": ["Our DFT code, r²SCAN single point with Bader charges (8 atoms, 800 k-points, spin-polarised): 43 s on 16 vCPUs (AMD EPYC)."]}}